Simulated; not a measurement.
{"formula": "Mn4Fe2SnSi", "space_group": "P-4m2", "property": "relaxed structure and formation energy", "method": {"name": "r²SCAN", "program": "dft", "known_error": "On magnetic metals in our tests, it missed measured formation enthalpies by 0.08 eV per atom and volumes by 2% on average. Its competing phases and elements may have used any of our builds. Put on one zero, their energies agreed within 0.13 meV per atom in nine of ten, but about one magnetic run in fifty ended in another state."}, "notes": ["A learned potential took the relaxation's first steps, and DFT finished it. No distortion of lower symmetry was looked for, except any that an order of spins or orbitals brings, so the crystal may be unstable against one.", "The values with spin–orbit coupling rest on a further run, with no atom moved and the spins started along c. All the others leave it out.", "The hull is built from a list of measured and predicted phases of these elements, in the same method. Most of those were relaxed by a learned potential and then loosely by DFT, which in a few left the potential's cell as it was.", "In our tests the cohesive energies of 22 transition metals missed by 0.4 eV per atom on average, and a compound carries its elements' errors in proportion.", "The states at the Fermi level are averaged over about 0.1 eV.", "A label such as Mn1 counts that element's sites, in the structure's order.", "Our list of phases has no other structure of this formula, so none was compared.", "r²SCAN puts the magnetic metals Cr, Fe and Co too low in energy beside many of their compounds, so one that has been made can seem unstable, most of all where that element is among its competing phases. In our tests, the formation energies of CoSb, Co₂P, Zr₂Co, HfCo₂, FeGe, FeSi and Cr₃Si lay about 0.1 to 0.2 eV per atom above measured ones, but those of Pt's alloys with Cr or Fe (CrPt₃, FePt, FePt₃ and Fe₃Pt) lay about as far below. r²SCAN puts grey tin, the reference for Sn, about 0.1 eV per atom too far below white tin, the metal (against the real difference in Mehl et al., arXiv:2010.07168). So a metal's formation energy can be about 0.1 eV too high for each Sn atom, as our fit to measured intermetallics also finds, with a wide scatter. That changes its energy above the hull only where elemental Sn is a competing phase.", "A non-collinear magnetic order, of which none was calculated, may be lower.", "r²SCAN can give a metal moments that are too large, or that the real one lacks, and can choose the wrong order.", "r²SCAN's large moments on Mn made several metals' volumes over 5% too large in our tests."], "caution": "Some of these results are doubtful; see the notes after them.", "values": {"formation_energy_eV_per_atom": -0.076, "energy_above_hull_meV_per_atom": 84, "cohesive_energy_eV_per_atom": 3.85, "band_gap_eV": 0.0, "states_at_fermi_level_per_eV_per_atom": 0.48, "unenhanced_sommerfeld_coefficient_mJ_per_K2_per_mol_of_atoms": 1.14, "density_g_per_cm3": 7.16, "volume_Å3_per_atom": 13.87, "magnetic_order": "ferrimagnetic", "kind_of_order_is_decided_in_this_method": false, "net_moment_μB_per_formula_unit": 0.27, "formation_energy_with_spin_orbit_eV_per_atom": -0.076, "band_gap_with_spin_orbit_eV": 0.0, "states_at_fermi_level_with_spin_orbit_per_eV_per_atom": 0.49, "dimensions_of_bonding": 3, "is_polar": false, "nearest_neighbours_Å": {"Fe–Si": 2.56, "Mn–Fe": 2.56, "Mn–Mn": 2.58, "Mn–Sn": 2.74}, "neighbours": {"Mn1": "4 Sn at 2.74 Å, 4 Mn at 2.78 Å and 4 Fe at 2.80 Å [cuboctahedron]", "Mn2": "4 Fe at 2.56 Å, 4 Mn at 2.58 Å and 4 Si at 2.74 Å [cuboctahedron]", "Mn3": "4 Mn (2 at 2.58 and 2 at 2.78 Å), 2 Si at 2.58 Å, 4 Fe at 2.74 Å and 2 Sn at 2.78 Å [cuboctahedron]", "Fe": "8 Mn (2 at 2.56, 4 at 2.74 and 2 at 2.80 Å), 2 Si at 2.56 Å and 2 Sn at 2.80 Å [cuboctahedron]", "Sn": "8 Mn (4 at 2.74 and 4 at 2.78 Å) and 4 Fe at 2.80 Å [cuboctahedron]", "Si": "4 Fe at 2.56 Å and 8 Mn (4 at 2.58 and 4 at 2.74 Å) [cuboctahedron]"}, "shortest_distances_of_other_pairs_Å": {"Fe–Fe": 3.88, "Sn–Sn": 3.88, "Si–Si": 3.88}, "lowest_mixture_of_other_formulas": [{"formula": "Mn3Sn", "space_group": "Pm-3m", "share_of_atoms": 0.5, "formation_energy_eV_per_atom": -0.056, "structure_is_by_analogy": true}, {"formula": "MnFeSi", "space_group": "Pnma", "share_of_atoms": 0.309, "formation_energy_eV_per_atom": -0.352, "structure_is_by_analogy": true}, {"formula": "Fe10Si", "space_group": "C2/m", "share_of_atoms": 0.162, "formation_energy_eV_per_atom": -0.097, "structure_is_by_analogy": true}, {"formula": "Mn3Si", "space_group": "I4/mmm", "share_of_atoms": 0.029, "formation_energy_eV_per_atom": -0.283, "structure_is_from": "our own calculations"}], "energy_above_that_mixture_meV_per_atom": 84}, "structure": {"cell": {"a": 3.876, "c": 7.384}, "sites": [["Mn", "1a", 0, 0, 0], ["Mn", "1c", 0.5, 0.5, 0.5], ["Mn", "2g", 0, 0.5, 0.2699], ["Fe", "2g", 0, 0.5, 0.7268], ["Sn", "1b", 0.5, 0.5, 0], ["Si", "1d", 0, 0, 0.5]], "relaxed_in": "r²SCAN", "before_relaxation": {"source": "a calculated one from the Open Quantum Materials Database", "space_group": "P-4m2", "cell": {"a": 4.07, "c": 5.868}, "sites": [["Mn", "1a", 0, 0, 0], ["Mn", "1c", 0.5, 0.5, 0.5], ["Mn", "2g", 0, 0.5, 0.2704], ["Fe", "2g", 0, 0.5, 0.7305], ["Sn", "1b", 0.5, 0.5, 0], ["Si", "1d", 0, 0, 0.5]]}}, "notes_on_the_results": {"notes": ["Another order lies about as low in the rougher runs, and the net moment is small, so the kind of order isn't decided.", "The crystal's relaxation moved far from the starting structure.", "The formation energy is relative to antiferromagnetic δ-Mn (lower in r²SCAN than its usual form), ferromagnetic bcc Fe, grey Sn and diamond Si.", "The Mn₃Sn in the mixture lies 17 meV per atom below a measured form, which is in space group P6_3/mmc (COD 1522909).", "In its magnetic order, a distortion strains the crystal by up to 2.7% and shifts atoms by up to 0.06 Å, which is averaged out in the structure that is given."]}, "run_times": {"relaxation_and_ground_state": ["The learned potential PET-OMat, first guess at the structure, which DFT may not use (8 atoms): 11 s on 4 vCPUs (Intel Xeon).", "r²SCAN single point, 42 runs (8 atoms, spin-polarised): from 14 s (96 k-points) to 97 s (384 k-points, light settings) on 4 vCPUs (Intel Xeon), summing to 28 min.", "r²SCAN single point, 11 runs (spin-polarised): from 8 s to 46 s (both of those: 16 atoms, 256 k-points, light settings) on 16 vCPUs, summing to 4.3 min.", "r²SCAN relaxation, 9 runs (spin-polarised): from 8 s (8 atoms, 384 k-points, 5 steps) to 2.3 min (16 atoms, 196 k-points, 10 steps) on 16 vCPUs, summing to 6.5 min.", "r²SCAN single point (8 atoms, 384 k-points, spin-polarised, light settings): 1.7 min on 4 vCPUs (Intel Xeon).", "r²SCAN single point with band energies (8 atoms, 784 k-points, bands at 342 k-points, spin-polarised): 68 s on 16 vCPUs (Intel Xeon).", "r²SCAN single point with density of states (8 atoms, 160 k-points, 1,280-point k-mesh for the density of states, spin-polarised): 35 s on 16 vCPUs (Intel Xeon).", "r²SCAN+SOC single point with density of states (8 atoms, 160 k-points, 1,280-point k-mesh for the density of states): 27 s on 16 vCPUs (AMD EPYC).", "Together these used 5.4 vCPU-hours."]}}